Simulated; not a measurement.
{"formula": "ScZr3", "space_group": "Imm2", "property": "orbital make-up of the electronic states", "method": {"name": "r²SCAN, with Löwdin's projections of the states", "program": "our DFT code", "known_error": "In our tests on 61 crystals, our DFT code and VASP agreed within 0.05 eV on a centre and 1 point on a share nine times in ten, but another choice of orbitals often changes a share by 10 to 60% of itself, and typically moves a centre by 0.1 eV, or by 0.3 for an early metal's d and 0.7 for a metal's p."}, "notes": ["Our DFT code projects the states on free atoms' orbitals, made orthogonal by Löwdin's method, and our own script averages over energy, so counts and shares are approximate.", "A shell's centre is the mean energy of the middle 80% of its filled states, over all its element's atoms, and its marks are the means around their 10% and 90% points. Its count includes its share of the bonds, so a formally empty shell has one too.", "Energies are from the Fermi level, and states are counted down to −17 eV. A shell may have gaps between its marks, so its centre is a mean and needn't be a level. Weight in a distant band can pull a mark far out, and the centre too.", "Densities of states are of both spins, and are converged to about 5%, except beside narrow peaks and in dips. Those at the Fermi level are averaged over about 0.1 eV, so beside a steep edge they take in its tail.", "The rest of the states lies in shells that aren't named, such as most elements' outer s, or in no orbital, as between the atoms. Most metals' empty p shells aren't projected on, so their neighbours' counts and shares take in part of that weight.", "The d shell of Sc is wide enough to take in part of the neighbours' states, so its weight in the filled states and at the Fermi level can be too high."], "caution": "The crystal's structure or ground state is in some doubt; see the notes after the results.", "values": {"filled_shells": {"Sc 3d": {"electrons_per_atom": 1.8, "centre_eV": -1.07, "lower_mark_eV": -2.3, "upper_mark_eV": -0.2}, "Zr 4d": {"electrons_per_atom": 3.1, "centre_eV": -1.29, "lower_mark_eV": -2.5, "upper_mark_eV": -0.3}}, "states_at_the_fermi_level_per_eV_per_atom": 0.77, "mean_states_per_eV_per_atom_in_ranges_from_the_fermi_level": {"−1.5 to 0 eV": 1.25, "−0.3 to 0 eV": 1.14, "0 to 0.3 eV": 0.7, "0 to 1.5 eV": 1.38}, "shares_at_the_fermi_level_percent": {"Zr 4d": 68, "Sc 3d": 20, "the rest": 12}, "states_at_the_fermi_level_per_eV_per_atom_of_its_element": {"Sc 3d": 0.62, "Zr 4d": 0.7}}, "structure": {"cell": {"a": 3.259, "b": 10.246, "c": 5.66}, "sites": [["Sc", "2a", 0, 0, 0], ["Zr", "2b", 0, 0.5, 0.0044], ["Zr", "4d", 0, 0.2507, 0.6714]], "relaxed_in": "r²SCAN", "starting_structure": "a calculated one from the Alexandria database"}, "ground_state": {"method": "r²SCAN", "program": "our DFT code", "energy_above_hull_meV_per_atom": 19, "magnetic_order": "none"}, "notes_on_the_results": {"notes": ["Within 1.5 eV of the Fermi level the density of states, per eV and atom and averaged over about 0.1 eV, is highest (1.97) at +1.40 eV. Within 1.5 eV of the Fermi level it is lowest (0.68) at +0.15 eV.", "The remaining notes are on the crystal's structure and ground state.", "Another structure of this formula, one from the Materials Project in space group P6_3/mmc, lies 12 meV per atom below the crystal."]}, "run_times": {"this_property": ["Our DFT code, r²SCAN single point with density of states (4 atoms, 11×11×11 k-mesh, 21×21×21 k-mesh for the density of states): 55 s on 16 vCPUs (Intel Xeon)."]}}